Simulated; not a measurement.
{"formula": "KLuW2O8", "space_group": "C2/c", "property": "sound speeds, the Debye temperature, and rough estimates of the thermal conductivity", "method": {"name": "Christoffel's equation for sound, starting from the crystal as relaxed in LDA", "program": "dft", "run_in": "LDA", "by_quantity": ["Debye temperature, longitudinal speed of sound, transverse speed of sound: LDA, from the elastic constants"], "in_general": "The elastic constants, from strained cells in the ground state's own method, give the speeds and the Debye temperature. Cahill's model gives the conductivity of a glass, and Slack's formula a rough one for the crystal, with no scattering calculated and the anharmonicity guessed from Poisson's ratio. In our test on 51 measured crystals, with r²SCAN's elastic constants, Slack's was typically off by a factor of 2.6, either way. The ground state's own program gives the stresses. Our own scripts fit the elastic constants to them, and apply the published formulas."}, "values": {"longitudinal_sound_speed_of_a_polycrystal_in_km/s": 4.64, "shear_sound_speed_of_a_polycrystal_in_km/s": 2.32, "Debye_mean_of_the_sound_speeds_in_km/s": 2.53, "highest_sound_speed_in_any_direction_in_km/s": 5.37, "lowest_sound_speed_in_any_direction_in_km/s": 1.24, "acoustic_impedance_of_a_polycrystal_in_MRayl": 37.1, "Debye_temperature_from_the_elastic_constants_in_K": 326, "least_lattice_thermal_conductivity_at_300_K_by_Cahill's_model_in_W/(m_K)": 0.88, "lattice_thermal_conductivity_at_300_K_by_Slack's_formula_in_W/(m_K)": 1.4}, "structure": {"cell": {"a": 10.462, "b": 10.139, "c": 7.339, "beta": 130.78}, "sites": [["K", "4e", 0, 0.2051, 0.25], ["Lu", "4e", 0, 0.7714, 0.25], ["W", "8f", 0.1997, 0.5012, 0.2348], ["O", "8f", 0.0221, 0.3895, 0.9697], ["O", "8f", 0.1214, 0.086, 0.6834], ["O", "8f", 0.1939, 0.4257, 0.4513], ["O", "8f", 0.2213, 0.1607, 0.1193]], "relaxed_in": "LDA", "starting_structure": "a measured one from the Crystallography Open Database"}, "notes_on_the_results": {"notes": ["Sound, from the elastic constants by the DFT code's LDA: in a polycrystal 4.64 km/s lengthwise and 2.32 in shear, from a bulk modulus of 115 GPa, a shear modulus of 43.1 GPa and a density of 8.00 g/cm³. Its acoustic impedance is 37.1 MRayl.", "The three waves' speeds in km/s are 4.35, 2.94 and 1.70 along a; 4.86, 3.16 and 1.24 along b; 5.37, 3.04 and 2.48 along c. Over all directions they range from 1.24 to 5.37.", "Debye temperature: 326 K, from a mean speed of 2.53 km/s, which is over the single crystal's directions and weights the slowest waves most.", "Cahill's model gives 0.88 W/(m K) at 300 K for the conductivity that its lattice would have as a glass, which is roughly the least that it could have.", "Slack's formula gives 1.4 W/(m K) at 300 K, for 24 atoms in the primitive cell and a Grüneisen parameter of 2.00, which is only guessed from Poisson's ratio, 0.33. No scattering of phonons was calculated."]}, "run_times": {"this_calculation": ["LDA relaxation in a fixed cell for the elastic constants, 9 runs (24 atoms, 4×4×4 k-mesh): from 11 s to 36 s (both of those: 6 steps) on 16 vCPUs, summing to 3.7 min."]}}